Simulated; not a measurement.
{"formula": "SnS2", "space_group": "P-3m1", "property": "relaxed structure and ground state", "method": {"name": "r²SCAN+rVV10", "program": "dft", "spin_orbit_shift_from": {"band gap": "r²SCAN+rVV10+SOC", "formation energy": "r²SCAN+rVV10+SOC"}, "in_general": "The crystal is relaxed with density functional theory in a plane-wave PAW code, using r²SCAN+rVV10, with spin. That is r²SCAN, a meta-GGA functional, with the nonlocal rVV10 term for dispersion forces. DFT starts from a learned potential's guess (PET-MAD or PET-OMat) where that lies near the starting structure, and from the starting structure too where the guess goes far. A few collinear magnetic orders are tried wherever a moment survives, and the relaxation keeps the starting symmetry unless such an order lowers it. All this is at 0 K, for perfectly ordered crystals, without zero-point energy, spin–orbit coupling or a Hubbard U."}, "structure": {"cell": {"a": 3.661, "c": 5.965}, "sites": [["Sn", "1a", 0, 0, 0], ["S", "2d", "1/3", "2/3", 0.2455]], "relaxed_in": "r²SCAN+rVV10", "starting_structure": "a measured one from the Crystallography Open Database", "before_relaxation": {"space_group": "P-3m1", "cell": {"a": 3.646, "c": 5.893}, "sites": [["Sn", "1a", 0, 0, 0], ["S", "2d", "1/3", "2/3", 0.2473]]}}, "values": {"volume_Å3_per_atom": 23.08, "density_g_per_cm3": 4.39, "formation_energy_eV_per_atom": -0.521, "cohesive_energy_eV_per_atom": 3.73, "band_gap_eV": 1.73, "least_direct_gap_eV": 2.2, "formation_energy_with_spin_orbit_eV_per_atom": -0.516, "band_gap_with_spin_orbit_eV": 1.73, "magnetic_order": "none"}, "measured": ["Measured at 294 K: a = 3.646 Å and c = 5.893 Å (Dalton transactions, 2016; COD 7038079). The relaxed volume is 2.1% larger. In the measured cell, the relaxed fractional coordinates put every atom within 0.02 Å of its measured place."], "notes_on_the_results": {"notes": ["Relaxed SnS₂: space group P-3m1, 3 atoms in the primitive cell, 23.08 Å³ per atom, 4.39 g/cm³", "Neighbours: Sn has 6 S at 2.57 Å [SnS₆ octahedron]. S has 3 Sn at 2.57 Å. The shortest Sn–Sn distance is 3.66 Å.", "The strongest bonds, judged by their lengths, form layers, and the shortest contact between those is S–S at 3.70 Å.", "Formation energy: −0.521 eV per atom, from grey Sn (space group Fd-3m) and orthorhombic S₈ (space group Fddd).", "Magnetism: no moments survive from a start with parallel spins.", "Band gap (r²SCAN+rVV10): 1.73 eV, indirect, from a point near k = (0.09, 0.09, 0) to a point near k = (0, 0.47, 0.31). The least direct gap is 2.20 eV, at a point near k = (0, 0.46, 0.24). Here k is in the reciprocal axes of the conventional cell.", "Band gap in r²SCAN+rVV10, with spin–orbit coupling: 1.73 eV, against 1.73 eV without it. With it the least direct gap is 2.21 eV.", "In r²SCAN+rVV10 the coupling raises the formation energy by 0.005 eV per atom, to −0.516."]}, "run_times": {"this_calculation": ["The learned potential PET-MAD, first guess at the structure, which DFT may not use (3 atoms): 9 s on 4 vCPUs (Intel Xeon).", "r²SCAN+rVV10 single point, 2 runs (3 atoms): 2 s (108 k-points) and 5 s (144 k-points, spin-polarised) on 4 vCPUs.", "r²SCAN+rVV10 relaxation, 2 runs (3 atoms): 20 s (700 k-points, 5 steps) and 25 s (144 k-points, 8 steps) on 4 vCPUs.", "r²SCAN+rVV10 single point with band energies, 3 runs (3 atoms, 196 k-points): from 2 s (bands at 32 k-points) to 6 s (bands at 127 k-points) on 4 vCPUs, summing to 10 s.", "r²SCAN+rVV10+SOC single point with band energies (3 atoms, 108 k-points, bands at 12 k-points): 7 s on 4 vCPUs (AMD EPYC).", "Together these used 5.2 vCPU-minutes."]}}